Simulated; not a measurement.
{"formula": "Zn2SnGeN4", "space_group": "Pmn2_1", "property": "Seebeck coefficient against doping and temperature", "of": {"carriers": "holes"}, "method": {"name": "Boltzmann equation at a constant relaxation time, on r²SCAN's bands with spin–orbit coupling", "program": "The DFT code and BoltzTraP2 26.3.1"}, "notes": ["BoltzTraP2 interpolated the bands from 150 k-points that symmetry leaves distinct, and misses further points near the edges by about 2 meV.", "Each mass is that of one parabolic band with as many holes and the same conductivity or Seebeck coefficient.", "The values without an axis are for grains of all orientations side by side.", "While one sign of carrier conducts, the coefficient depends on how the relaxation time changes with energy, and not on its length. The second set of values has scattering in proportion to the density of states, which in doped crystals missed measurements by more, nearly always falling short, and sometimes had the wrong sign.", "Doping only moves the Fermi level in the static crystal's bands, which is crude at 10²¹ per cm³. Phonon drag and polarons are left out, and whether the crystal can be so doped or so heated isn't calculated."], "caution": "Some of these results are doubtful; see the notes after them.", "values": {"net_doping_per_cm3": [1e+18, 1e+19, 1e+20, 1e+21], "seebeck_coefficient_microvolt_per_K": {"300 K": [523, 328, 151, 60], "600 K": [638, 441, 253, 124], "900 K": [671, 524, 332, 175]}, "seebeck_coefficient_with_scattering_by_density_of_states_microvolt_per_K": {"300 K": [458, 264, 96, 8], "600 K": [559, 362, 174, 41], "900 K": [-187, 408, 234, 79]}, "seebeck_coefficient_by_axis_microvolt_per_K": {"a": {"300 K": [513, 317, 140, 53], "600 K": [623, 425, 238, 115], "900 K": [678, 509, 317, 166]}, "b": {"300 K": [566, 369, 184, 67], "600 K": [675, 477, 285, 139], "900 K": [659, 554, 361, 192]}, "c": {"300 K": [560, 364, 182, 75], "600 K": [678, 480, 289, 138], "900 K": [654, 553, 359, 185]}}, "conductivity_over_relaxation_time_1e18_per_ohm_m_s": {"300 K": [0.032, 0.31, 2.7, 18], "600 K": [0.024, 0.23, 2.2, 17], "900 K": [0.021, 0.2, 1.9, 17]}, "conductivity_over_relaxation_time_by_axis_1e18_per_ohm_m_s": {"a": {"300 K": [0.075, 0.73, 6.0, 32], "600 K": [0.05, 0.49, 4.6, 32], "900 K": [0.04, 0.39, 3.7, 30]}, "b": {"300 K": [0.0098, 0.098, 1.0, 9.6], "600 K": [0.01, 0.1, 1.0, 9.7], "900 K": [0.01, 0.098, 0.98, 9.6]}, "c": {"300 K": [0.011, 0.11, 1.1, 11], "600 K": [0.011, 0.11, 1.1, 11], "900 K": [0.011, 0.11, 1.1, 11]}}, "undoped_seebeck_coefficient_microvolt_per_K": {"600 K": -670, "900 K": -454}, "undoped_seebeck_coefficient_with_scattering_by_density_of_states_microvolt_per_K": {"600 K": -852, "900 K": -558}, "undoped_seebeck_coefficient_by_axis_microvolt_per_K": {"a": {"600 K": -475, "900 K": -337}, "b": {"600 K": -794, "900 K": -525}, "c": {"600 K": -799, "900 K": -529}}, "undoped_conductivity_over_relaxation_time_1e18_per_ohm_m_s": {"600 K": 0.00022, "900 K": 0.012}, "undoped_conductivity_over_relaxation_time_by_axis_1e18_per_ohm_m_s": {"a": {"600 K": 0.00026, "900 K": 0.013}, "b": {"600 K": 0.00019, "900 K": 0.01}, "c": {"600 K": 0.00021, "900 K": 0.011}}, "undoped_carriers_of_each_sign_per_cm3": {"600 K": 1100000000000000.0, "900 K": 6.4e+16}, "fermi_level_below_the_valence_band_top_eV": {"300 K": [-0.1, -0.04, 0.04, 0.2], "600 K": [-0.26, -0.14, -0.01, 0.17], "900 K": [-0.45, -0.27, -0.08, 0.14]}, "conductivity_mass_in_electron_masses": {"300 K": [0.89, 0.91, 1.0, 1.6], "600 K": [1.2, 1.2, 1.3, 1.6], "900 K": [1.4, 1.4, 1.5, 1.7]}, "seebeck_mass_in_electron_masses": {"300 K": [1.3, 1.3, 1.3, 2.0], "600 K": [1.5, 1.5, 1.6, 2.4], "900 K": [2.0, 2.0, 2.0, 2.6]}, "highest_power_factor_over_relaxation_time_1e10_W_per_m_K2_s": {"300 K": 6.4, "600 K": 27, "900 K": 51}, "doping_at_that_power_factor_per_cm3": {"300 K": 1e+21, "600 K": 1e+21, "900 K": 1e+21}, "seebeck_coefficient_at_that_power_factor_microvolt_per_K": {"300 K": 60, "600 K": 124, "900 K": 175}, "with_a_coefficient_of_at_least_100_microvolt_per_K": {"highest_power_factor_over_relaxation_time_1e10_W_per_m_K2_s": {"300 K": 6.2}, "doping_at_that_power_factor_per_cm3": {"300 K": 1e+20}, "seebeck_coefficient_at_that_power_factor_microvolt_per_K": {"300 K": 146}}, "gap_of_these_bands_eV": 1.03}, "structure": {"cell": {"a": 6.487, "b": 5.702, "c": 5.335}, "sites": [["Zn", "4b", 0.2492, 0.166, 0], ["Sn", "2a", 0, 0.3411, 0.5004], ["Ge", "2a", 0, 0.672, 0.0017], ["N", "2a", 0, 0.3608, 0.8885], ["N", "2a", 0, 0.6741, 0.3506], ["N", "4b", 0.2339, 0.8284, 0.8833]], "relaxed_in": "r²SCAN", "starting_structure": "a calculated one from the Alexandria database"}, "ground_state": {"method": "r²SCAN", "program": "dft", "energy_above_hull_meV_per_atom": 11, "magnetic_order": "none"}, "notes_on_the_results": {"notes": ["The undoped crystal's own electrons and holes change the coefficient by 10 μV/K or more up to 10¹⁸ per cm³ at 900 K, and the second set's often at heavier doping and lower temperature too. Those values hang on the gap, and on giving electrons and holes the same relaxation time. r²SCAN usually makes a gap too narrow. HSE06 gives these bands a gap of 1.94 eV.", "The bands have a gap of 1.03 eV, against a gap of 1.03 eV without spin–orbit coupling.", "Within 0.3 eV of their top, the valence bands have maxima at Γ (one valley), at Γ (one valley, 0.20 eV lower), at Γ (one valley, 0.23 eV lower) and at Γ (one valley, 0.27 eV lower).", "The undoped values hang on the gap, and the coefficient above all on the assumption that electrons and holes have the same relaxation time. At 600 and 900 K they hold only for a perfect crystal, since a real one's defects can outnumber so few carriers. At 600 K the coefficient can be tens of μV/K off, since the sums count no state over 18 kT from the Fermi level. At 300 K the gap is too wide for the sums to give them.", "The highest power factor is sought among the dopings of 10¹⁷ to 10²¹ per cm³ that give the coefficient the carriers' own sign, and leave the Fermi level within 0.5 eV of the gap. At 300, 600 and 900 K it is still rising at one of those limits. At 300 K its coefficient is under 100 μV/K in size, so the carriers' own conduction of heat would leave a poor thermoelectric.", "The remaining notes are on the crystal's structure and ground state.", "At its size, the gap in r²SCAN is typically 20 to 40% too narrow, by our tests, and can be under half the real one."], "on_the_method": {"known_error": "In our only tests with gaps over 1 eV in r²SCAN, on three oxides and TiCoSb, whose gaps reach 2.2 eV, it fell short of all 14 measured coefficients, typically by a third."}}, "run_times": {"this_property": ["r²SCAN+SOC single point with band energies, 4 runs (16 atoms, 48 k-points): from 25 s (bands at 21 k-points) to 64 s (bands at 72 k-points) on 16 vCPUs (AMD EPYC), summing to 2.5 min.", "BoltzTraP2, band interpolation and Boltzmann transport (16 atoms, 14 bands, 150 irreducible k-points): 10 s on 4 vCPUs (AMD EPYC).", "BoltzTraP2, band interpolation and search for valleys (16 atoms, 14 bands, 150 irreducible k-points): 11 s on 4 vCPUs (AMD EPYC).", "Together these used 42 vCPU-minutes."]}}